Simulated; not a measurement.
{"formula": "CuC6O4N8H4", "space_group": "P-1", "property": "electric field gradients and quadrupole couplings", "method": {"name": "r²SCAN+rVV10", "program": "dft", "known_error": "In our tests on 74 crystals, none a known magnet or with a U, 83 quadrupole couplings lay typically 10% from the measured ones, but small ones can be far off, and in four salts with nearly degenerate d orbitals Fe's Mössbauer splittings were mostly 1.6 to 3 times too large."}, "notes": ["The gradients are for atoms at rest. Vzz is the tensor's principal value of largest size. A coupling is the size of eQVzz/h, for the isotope's tabulated quadrupole moment Q (Stone, IAEA, INDC(NDS)-0833, 2021). A site's number counts its element's sites in the structure's order.", "The gradients are those of the magnetic state, whose order, uneven filling of the orbitals or slight distortion can give a site a gradient or an asymmetry that the structure's symmetry forbids. Where it makes a site's atoms differ, the largest is given. An NQR line leaves out the hyperfine field of that order, which would split it.", "Our tests had no ²H, and no ¹⁴N in a molecule. Where water or a CH₃, NH₃ or NH₄ group turns, a measured coupling is an average, and can be far smaller.", "The remaining notes are on the crystal's structure and ground state.", "Without a U, the gap in r²SCAN+rVV10 of a compound with moments on an open d shell can be several times too narrow.", "r²SCAN+rVV10 can choose the wrong magnetic order, or give one to a crystal that really has none."], "caution": "Some of these results are doubtful; see the notes after them.", "structure": {"cell": {"a": 6.283, "b": 6.791, "c": 6.766, "alpha": 111.32, "beta": 102.53, "gamma": 104.42}, "sites": [["Cu", "1a", 0, 0, 0], ["C", "2i", 0.1714, 0.4228, 0.9679], ["C", "2i", 0.1738, 0.6256, 0.9633], ["C", "2i", 0.2136, 0.867, 0.6295], ["O", "2i", 0.3999, 0.3163, 0.5746], ["O", "2i", 0.4053, 0.169, 0.2316], ["N", "2i", 0.0018, 0.7012, 0.995], ["N", "2i", 0.1218, 0.9454, 0.7534], ["N", "2i", 0.2982, 0.7786, 0.4745], ["N", "2i", 0.4926, 0.236, 0.44], ["H", "2i", 0.3082, 0.3584, 0.939], ["H", "2i", 0.316, 0.7276, 0.9355]], "relaxed_in": "r²SCAN+rVV10", "starting_structure": "a measured one from the Crystallography Open Database"}, "values": {"sites": {"Cu": {"Vzz_1e21_V_per_m2": -12.1, "asymmetry": 0.42, "Vzz_axis": "at 88° to its shortest bond (to N)", "isotope": "63Cu", "quadrupole_coupling_size_MHz": 64.4, "highest_NQR_line_MHz": 33.2}, "C1": {"Vzz_1e21_V_per_m2": 3.13, "asymmetry": 0.88}, "C2": {"Vzz_1e21_V_per_m2": 3.1, "asymmetry": 0.91}, "C3": {"Vzz_1e21_V_per_m2": -3.08, "asymmetry": 0.12}, "O1": {"Vzz_1e21_V_per_m2": -21.4, "asymmetry": 0.86, "isotope": "17O", "quadrupole_coupling_size_MHz": 13.3, "highest_NQR_line_MHz": 3.59}, "O2": {"Vzz_1e21_V_per_m2": 21.5, "asymmetry": 0.81, "isotope": "17O", "quadrupole_coupling_size_MHz": 13.3, "highest_NQR_line_MHz": 3.64}, "N1": {"Vzz_1e21_V_per_m2": -6.32, "asymmetry": 0.41, "isotope": "14N", "quadrupole_coupling_size_MHz": 3.12, "highest_NQR_line_MHz": 2.66}, "N2": {"Vzz_1e21_V_per_m2": 2.65, "asymmetry": 0.67, "isotope": "14N", "quadrupole_coupling_size_MHz": 1.31, "highest_NQR_line_MHz": 1.2}, "N3": {"Vzz_1e21_V_per_m2": 10.4, "asymmetry": 0.06, "isotope": "14N", "quadrupole_coupling_size_MHz": 5.13, "highest_NQR_line_MHz": 3.92}, "N4": {"Vzz_1e21_V_per_m2": 0.94, "asymmetry": 0.7, "isotope": "14N", "quadrupole_coupling_size_MHz": 0.465, "highest_NQR_line_MHz": 0.43}, "H1": {"Vzz_1e21_V_per_m2": 2.84, "asymmetry": 0.09, "isotope": "2H", "quadrupole_coupling_size_MHz": 0.196, "highest_NQR_line_MHz": 0.151}, "H2": {"Vzz_1e21_V_per_m2": 2.7, "asymmetry": 0.08, "isotope": "2H", "quadrupole_coupling_size_MHz": 0.187, "highest_NQR_line_MHz": 0.144}}}, "ground_state": {"method": "r²SCAN+rVV10", "program": "dft", "energy_above_hull_meV_per_atom": 574, "magnetic_order": "antiferromagnetic"}, "notes_on_the_results": {"notes": ["By Löwdin's projections, Cu's d orbitals hold 9.27 electrons, and dxy + dx²−y² − (dxz + dyz)/2 − dz² is −0.60, with z along the axis of Vzz. These counts move charge from anions to cations, so they compare only between sites with like neighbours, and to about 0.03 electron. A positive imbalance makes Vzz more positive, but uneven p orbitals, which aren't counted, often outweigh it.", "Where the asymmetry is near 1, Vzz's sign and axis say little."]}, "run_times": {"this_property": ["r²SCAN+rVV10 single point with electric field gradients (46 atoms, 105 k-points, spin-polarised): 73 s on 16 vCPUs (AMD EPYC).", "r²SCAN+rVV10 single point (46 atoms, 105 k-points, spin-polarised): 86 s on 16 vCPUs (AMD EPYC).", "Together these used 42 vCPU-minutes."]}}